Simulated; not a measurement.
{"formula": "Ra2TeSe", "space_group": "R-3m", "property": "refractive index and optical absorption", "method": {"name": "r²SCAN+rVV10 by independent particles, moved to HSE06's gap, without excitons, local fields, phonons or spin–orbit coupling", "program": "dft", "known_error": "In our tests on 54 crystals with direct gaps over 1.2 eV, it missed the refractive index measured below the gap by 3% on average, while Abbe numbers were about a quarter too high, and absorption near the edge was often only half the measured."}, "notes": ["If p, d or f levels of Te form a band edge, spin–orbit coupling mixes them, which can shrink the spread between polarisations.", "The onsets share the error of HSE06's gap. In our tests on 150 semiconductors to which it gave 1 to 4 eV, HSE06 missed the measured gap by 0.3 eV on average, and was up to about 1 eV too narrow in ionic ones.", "Coordinates of k are in the reciprocal axes of the conventional cell.", "The remaining notes are on the crystal's structure and ground state.", "Nearly all the compounds of Ra from which the hull is built are copies of like elements' compounds, so a missing competing phase is likelier than usual.", "The gap in r²SCAN+rVV10 is typically 20 to 30% too narrow, by our tests.", "With spin–orbit coupling a gap in r²SCAN+rVV10 is usually too narrow, so it needn't be nearer the real one than the gap without."], "caution": "Some of these results are doubtful; see the notes after them.", "values": {"refractive_index_at_long_wavelengths": 2.23, "electronic_permittivity": 4.99, "refractive_index_at_589_nm": 2.39, "birefringence_at_long_wavelengths": 0.007, "birefringence_at_589_nm": 0.004, "abbe_number": 8.9, "onset_of_direct_absorption_at_1_per_μm_eV": 2.87, "onset_above_band_gap_eV": 0.23, "onset_of_direct_absorption_at_10_per_μm_eV": 3.19, "direct_absorption_at_589_nm_per_μm": 0, "efficiency_of_an_ideal_solar_cell_0.5_μm_thick_by_direct_absorption_percent": 5.6}, "structure": {"cell": {"a": 4.95, "c": 24.321}, "sites": [["Ra", "6c", 0, 0, 0.2451], ["Te", "3a", 0, 0, 0], ["Se", "3b", 0, 0, 0.5]], "relaxed_in": "r²SCAN+rVV10", "starting_structure": "a guess, made by putting other elements into another crystal's structure, with its cell estimated from like compounds, by learned potentials and a fit to DFT's volumes"}, "ground_state": {"method": "r²SCAN+rVV10", "program": "dft", "energy_above_hull_meV_per_atom": 11, "magnetic_order": "none"}, "notes_on_the_results": {"notes": ["Every transition is moved up by 0.46 eV, which makes the least direct gap 2.85 eV, as in HSE06. The band gap in HSE06 is 2.64 eV, and without phonons nothing is absorbed between the two.", "The transition across r²SCAN+rVV10's least direct gap, at the zone-boundary point k = (0, 0.5, 1), is allowed: its Kane energy 2|p|²/m is 1.23 eV, as a mean over polarisations (1.9 across c and 0.00 along c). Another strong transition lies only 0.09 eV higher, and isn't counted.", "Some polarisation reaches 1 per μm at 2.86 eV, and at 2.94 eV all of them do, a spread of 0.08 eV. By axis, it is first reached at 2.86 eV across c and 2.94 eV along c.", "Up to 10 eV, the mean ε₂, smoothed by 0.1 eV, has peaks of 7.3 at 6.0 eV and 7.9 at 6.8 eV.", "Sunlight (AM1.5G) offers 4.6 mA/cm² above the band gap of 2.64 eV, of which a film 500 nm thick on a mirror, with no reflection at its front, absorbs 2.6 by direct transitions. With only the radiative loss of a perfect absorber with that gap, a film's efficiency would be 5.6%.", "Spin–orbit coupling, which is left out, narrows the least direct gap by 0.30 eV, and may move the onsets by as much. The Abbe number would be lower, with the edge so near to blue light. A solar cell's efficiency could be far from this one."]}, "run_times": {"this_property": ["HSE06 single point with band energies (4 atoms, 64 k-points, bands at 2 k-points): 25 s on 16 vCPUs (Intel Xeon).", "r²SCAN+rVV10 single point with independent-particle optics, 2 runs (4 atoms, 108 k-points): 26 s (1 k-point for the optics, 20 empty bands) and 7.3 min (40 empty bands, k·p interpolation between the k-points) on 4 vCPUs (Intel Xeon).", "Together these used 38 vCPU-minutes."]}}